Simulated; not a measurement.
{"formula": "BaHo2PdO5", "space_group": "P4/mbm", "property": "refractive index and optical absorption", "method": {"name": "r²SCAN by independent particles, moved to HSE06's gap, without excitons, local fields, phonons or spin–orbit coupling", "program": "our DFT code"}, "notes": ["The 4f electrons of Ho are held in the core, so every transition from or to them is missing, and the real crystal can absorb light below these onsets.", "If this gap lies between the filled and the empty d levels of Pd, excitations within that shell can absorb light far below it.", "The onsets share the error of HSE06's gap. We have no test on such crystals, and in our tests on nine compounds of Pd, Pt or Ir without moments, none an oxide, fluoride or chloride, HSE06 missed the measured gap by 0.3 eV on average, either way.", "Coordinates of k are in the reciprocal axes of the conventional cell.", "The remaining notes are on the crystal's structure and ground state.", "Ho is calculated as trivalent, with its 4f electrons held in the core, so their moment and levels are left out. Its PAW file is pslibrary's, regenerated with an added f projector that was set by agreement with VASP.", "The gap in r²SCAN is usually too narrow, but the 4f levels that are left out, above all Pr's and Tb's, can really lie inside a wide gap, and make the real one narrower still."], "values": {"refractive_index_at_long_wavelengths": 2.15, "electronic_permittivity": 4.6, "refractive_index_at_589_nm": 2.2, "refractive_index_at_589_nm_by_polarisation": {"across c": 2.16, "along c": 2.27}, "birefringence_at_long_wavelengths": 0.088, "birefringence_at_589_nm": 0.107, "abbe_number": 29, "onset_of_direct_absorption_at_1_per_μm_eV": 4.05, "onset_above_band_gap_eV": 0.2, "onset_of_direct_absorption_at_10_per_μm_eV": 4.33, "direct_absorption_at_589_nm_per_μm": 0, "efficiency_of_an_ideal_solar_cell_0.5_μm_thick_by_direct_absorption_percent": 0.0}, "structure": {"cell": {"a": 6.48, "c": 5.847}, "sites": [["Ba", "2a", 0, 0, 0], ["Ho", "4h", 0.1731, 0.6731, 0.5], ["Pd", "2d", 0, 0.5, 0], ["O", "2b", 0, 0, 0.5], ["O", "8k", 0.3592, 0.8592, 0.2603]], "relaxed_in": "r²SCAN", "starting_structure": "a measured one from the Crystallography Open Database"}, "ground_state": {"method": "r²SCAN", "program": "our DFT code", "energy_above_hull_meV_per_atom": 3, "magnetic_order_without_4f_moments": "none"}, "notes_on_the_results": {"notes": ["Every transition is moved up by 1.41 eV, which makes the least direct gap 4.00 eV, as in HSE06. The band gap in HSE06 is 3.84 eV, and without phonons nothing is absorbed between the two.", "The transition across r²SCAN's least direct gap, at a point near k = (0.2, 0.2, 0.4), is forbidden or nearly so: its Kane energy 2|p|²/m is under 0.01 eV. The first transition at that point whose mean Kane energy is 1 eV or more lies 2.19 eV higher.", "The polarisations' onsets lie close together: their spread, from where one reaches 1 per μm to where all do, is 0.02 eV.", "Up to 11 eV, the mean ε₂, smoothed, has 5 peaks, of which the lowest in energy and the most prominent are 1.1 at 4.4 eV, 5.5 at 6.3 eV, 5.4 at 7.0 eV and 5.8 at 10.7 eV."], "on_the_method": {"known_error": "We have no test with 4f electrons held in the core, and in our tests on 54 other crystals with direct gaps over 1.2 eV, it missed the refractive index measured below the gap by 3% on average."}}, "run_times": {"this_property": ["Our DFT code, HSE06 single point with band energies (18 atoms, 36 k-points, bands at 8 k-points): 3.1 min on 16 vCPUs (AMD EPYC).", "Our DFT code, r²SCAN single point with independent-particle optics, 2 runs (18 atoms, 72 k-points): 15 s (1 k-point for the optics, 69 empty bands) and 6.2 min (94 empty bands) on 4 vCPUs (AMD EPYC).", "Together these used 75 vCPU-minutes."]}}